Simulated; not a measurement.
{"formula": "RbTa3O6(SeO3)2", "space_group": "P-3m1", "property": "relaxed structure and formation energy", "method": {"name": "r²SCAN", "program": "dft", "known_error": "On oxides and halides in our tests, it missed measured formation enthalpies by 0.07 eV per atom and volumes by 1% on average. Its competing phases and elements may have used any of our builds. Put on one zero, their energies agreed within 0.13 meV per atom in nine of ten, but about one magnetic run in fifty ended in another state."}, "notes": ["A learned potential took the relaxation's first steps, and DFT finished it. No distortion of lower symmetry was looked for, except any that an order of spins or orbitals brings, so the crystal may be unstable against one.", "The values with spin–orbit coupling rest on a further run, with no atom moved. All the others leave it out.", "The hull is built from a list of measured and predicted phases of these elements, in the same method. Most of those were relaxed by a learned potential and then loosely by DFT, which in a few left the potential's cell as it was.", "In our tests the cohesive energies of 22 transition metals missed by 0.4 eV per atom on average, and a compound carries its elements' errors in proportion.", "A label such as Ta1 counts that element's sites, in the structure's order.", "The formation energy is relative to bcc Rb, bcc Ta, trigonal Se and O₂ molecules.", "Our list of phases has no other structure of this formula, so none was compared.", "In a wide-gap oxide of Ti, V, Nb, Ta, Mo or W, the gap in r²SCAN is typically 0 to 15% below the measured edge of absorption, by our tests."], "structure": {"cell": {"a": 5.541, "c": 10.299}, "sites": [["Rb", "1a", 0, 0, 0], ["Ta", "1b", 0, 0, 0.5], ["Ta", "2d", "1/3", "2/3", 0.2941], ["Se", "2d", "1/3", "2/3", 0.7594], ["O", "6i", 0.1657, 0.8343, 0.3877], ["O", "6i", 0.4926, 0.5074, 0.8352]], "relaxed_in": "r²SCAN", "before_relaxation": {"source": "a guess, made by putting other elements into another crystal's structure, and relaxing or resizing it with learned potentials", "space_group": "P-3m1", "cell": {"a": 5.535, "c": 10.471}, "sites": [["Rb", "1a", 0, 0, 0], ["Ta", "1b", 0, 0, 0.5], ["Ta", "2d", "1/3", "2/3", 0.297], ["Se", "2d", "1/3", "2/3", 0.7559], ["O", "6i", 0.1659, 0.8341, 0.3896], ["O", "6i", 0.4929, 0.5071, 0.8307]]}}, "values": {"formation_energy_eV_per_atom": -2.313, "energy_above_hull_meV_per_atom": 0, "cohesive_energy_eV_per_atom": 5.85, "band_gap_eV": 3.17, "gap_is_direct": true, "least_direct_gap_eV": 3.17, "density_g_per_cm3": 5.93, "volume_Å3_per_atom": 15.22, "magnetic_order": "none", "formation_energy_with_spin_orbit_eV_per_atom": -2.309, "band_gap_with_spin_orbit_eV": 3.08, "least_direct_gap_with_spin_orbit_eV": 3.08, "dimensions_of_bonding": 3, "is_polar": false, "nearest_neighbours_Å": {"Se–O": 1.72, "Ta–O": 1.88, "Rb–O": 3.25}, "neighbours": {"Rb": "12 O at 3.25 Å", "Ta1": "6 O at 1.97 Å [TaO₆ octahedron]", "Ta2": "6 O (3 at 1.88 and 3 at 2.14 Å) [TaO₆ octahedron, uneven bonds, angles 85 to 96°]", "Se": "3 O at 1.72 Å [SeO₃ trigonal pyramid]", "O1": "2 Ta at 1.88 and 1.97 Å (175° apart)", "O2": "1 Se at 1.72 Å, 1 Ta at 2.14 Å (Se–O–Ta 114°) and 2 Rb at 3.25 Å"}, "shortest_distances_of_other_pairs_Å": {"Ta–Ta": 3.84}, "lowest_mixture_of_other_formulas": [{"formula": "Ta2O3(SeO3)2", "space_group": "P2_1/c", "share_of_atoms": 0.481, "formation_energy_eV_per_atom": -2.035, "structure_is_by_analogy": true}, {"formula": "RbTa5O13", "space_group": "Pbcm", "share_of_atoms": 0.352, "formation_energy_eV_per_atom": -3.065, "structure_is_by_analogy": true}, {"formula": "Rb2Se2O5", "space_group": "P1", "share_of_atoms": 0.167, "formation_energy_eV_per_atom": -1.337, "structure_is_from": "Alexandria"}], "energy_above_that_mixture_meV_per_atom": -31}, "notes_on_the_results": {"notes": ["Through its 6 O, Ta1 shares corners with 6 Ta (Ta–O–Ta 175°). Through its 6 O, Ta2 shares corners with 3 Ta (Ta–O–Ta 175°) and 3 Se. Through its 3 O, Se shares corners with 3 Ta. That count leaves out Rb.", "The relaxed crystal is itself among the listed phases, one built by analogy with a form of CsTa₃Se₂O₁₂.", "No moments survive from a start with parallel spins.", "The band gap is direct, at Γ."]}, "run_times": {"relaxation_and_ground_state": ["The learned potential PET-MAD, first guess at the structure, which DFT may not use (18 atoms): 13 s on 4 vCPUs (Intel Xeon).", "r²SCAN single point, 3 runs (18 atoms): from 6 s (36 k-points) to 18 s (48 k-points, spin-polarised) on 4 vCPUs, summing to 36 s.", "r²SCAN relaxation (18 atoms, 48 k-points, 6 steps): 18 s on 4 vCPUs (AMD EPYC).", "r²SCAN single point with band energies (18 atoms, 48 k-points, bands at 51 k-points): 7 s on 16 vCPUs (AMD EPYC).", "r²SCAN single point with band energies (18 atoms, 48 k-points, bands at 3 k-points): 8 s on 4 vCPUs (AMD EPYC).", "r²SCAN+SOC single point with band energies (18 atoms, 36 k-points, bands at 8 k-points): 10 s on 16 vCPUs (AMD EPYC).", "Together these used 9.5 vCPU-minutes."]}}